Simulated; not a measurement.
{"formula": "PaMo6S8", "space_group": "R-3", "property": "magnetic ground state among collinear orders", "method": {"name": "r²SCAN", "program": "dft", "known_error": "On compounds of Ce, Yb and the actinides in our tests, it told rightly whether a magnet has a net moment or is an antiferromagnet in 29 of 41, and gave moments to 30 of 43 that have no magnetic order. Its competing phases and elements may have used any of our builds. Put on one zero, their energies agreed within 0.13 meV per atom in nine of ten, but about one magnetic run in fifty ended in another state."}, "notes": ["The moments are spins alone, and a site's is that within a sphere whose radius is about 0.4 of its atom's shortest bond.", "The values with spin–orbit coupling rest on a further run, with no atom moved and the spins started along c. All the others leave it out.", "Few compounds of Pa have been made, so a missing competing phase is likelier than usual.", "A partly filled 5f shell has several states in r²SCAN, and a calculation can end in one that is up to 0.1 eV per atom above the lowest, with another gap and another ranking of the magnetic orders.", "The moments on protactinium are the spins alone, without the orbital moment, which opposes the spin and is usually as large or larger. The real moments on protactinium, and their order, may be quite different, or they may vanish.", "r²SCAN puts the filled 5f levels of protactinium too high and the empty ones too low, so the real gap may be much wider than r²SCAN's.", "With spin–orbit coupling a gap in r²SCAN is usually too narrow, so it needn't be nearer the real one than the gap without."], "caution": "Some of these results are doubtful; see the notes after them.", "structure": {"cell": {"a": 9.098, "c": 11.389}, "sites": [["Pa", "3a", 0, 0, 0], ["Mo", "18f", 0.0181, 0.1762, 0.4034], ["S", "6c", 0, 0, 0.2399], ["S", "18f", 0.0044, 0.6228, 0.7489]], "relaxed_in": "r²SCAN", "starting_structure": "a calculated one from the Open Quantum Materials Database"}, "values": {"magnetic_order": "ferromagnetic", "kind_of_order_is_decided_in_this_method": false, "net_moment_μB_per_formula_unit": 1.0, "magnetisation_T": 0.043, "site_moments_μB": {"Pa": 0.92}, "with_spin_orbit": {"sizes_of_spin_moments_μB": {"Pa": 0.83}, "net_spin_moment_μB_per_formula_unit": 0.92}, "without_it_on_the_same_k_points": {"sizes_of_spin_moments_μB": {"Pa": 0.92}, "net_spin_moment_μB_per_formula_unit": 1.0}, "list_of_orders_from_another_structure_or_filling": [{"order": "parallel spins", "energy_meV_per_magnetic_atom": 0}, {"order": "spins opposed in 1/3 of the Pa–Pa pairs at 6.48 Å", "energy_meV_per_magnetic_atom": 0.2}, {"order": "spins opposed in all of the Pa–Pa pairs at 6.48 Å", "energy_meV_per_magnetic_atom": 5.8}]}, "ground_state": {"method": "r²SCAN", "program": "dft", "energy_above_hull_meV_per_atom": 0}, "notes_on_the_results": {"notes": ["By their coarse meshes of k-points, the list's energies can be several meV off.", "The runs in the list of orders had another structure, spin state or filling of the orbitals than the ground state, so their energies don't measure the coupling of its spins.", "The magnetic order is undecided, since the lowest states are too close to rank with confidence. One of them has opposed spins and no net moment, and the values are for another.", "This is the lowest state found from 12 collinear starts. The list's distances and energies, per Pa, are from rougher runs with fewer k-points, on one structure close to the final one. With the two compared states relaxed and with the full k-points, the best other state lies 0.2 meV per Pa higher. The gap depends on the order: in r²SCAN and on the same k-points, another state, with opposed spins and no net moment, has a gap that is 0.10 eV wider. The list leaves out further states, from +6.1 up.", "Parallel spins gain 128 meV per Pa on leaving the crystal's symmetry, under which the electrons share a degenerate level's orbitals equally. That comes from filling some of those orbitals rather than others, together with the distortion, and mostly from the filling if the atoms hardly move.", "Spin–orbit coupling, which the search of orders leaves out, splits an f shell's levels by itself, so the real crystal may gain nothing by distorting.", "A distortion to a lower symmetry strains the crystal by up to 0.4%, which is averaged out in the structure that is given. Before that averaging, Pa has 8 S at 2.73 to 2.98 Å."]}}